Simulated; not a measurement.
{"formula": "Lu2Cu2O5", "space_group": "Pna2_1", "property": "lattice thermal conductivity", "of": {"temperature_K": 600}, "method": {"name": "the phonons' Boltzmann equation with three-phonon, four-phonon and isotope scattering but none by spins, and wave-like tunnelling between branches, on forces from r²SCAN", "program": "The DFT code, phono3py 4.13 and FourPhonon 1.3, with our own scripts for the force constants", "known_error": "Our test against measurement left out runs that failed such a check."}, "notes": ["The forces are those of the antiferromagnetic state that was calculated, at 0 K. Heat that the spins carry is left out, and so is their scattering of phonons. That scattering would lower the lattice's part, above all where the spins are disordered. In our test at 300 K, MnF₂, MnO and MnTe, and NiO and Fe₂O₃ with a U, came out at 0.7 to 1.4 times their measured conductivities, but Cr₂O₃ at 3.4 times.", "An element's sites are numbered in the order in which the structure lists them.", "Wavevectors q are in the reciprocal axes of the conventional cell.", "The remaining notes are on the crystal's structure and ground state.", "r²SCAN can choose the wrong magnetic order, or give one to a crystal that really has none."], "caution": "Some of these results are doubtful; see the notes after them.", "structure": {"cell": {"a": 10.689, "b": 3.404, "c": 12.34}, "sites": [["Lu", "4a", 0.0423, 0.2174, 0], ["Lu", "4a", 0.208, 0.2168, 0.3288], ["Cu", "4a", 0.0112, 0.3436, 0.7173], ["Cu", "4a", 0.2382, 0.1516, 0.612], ["O", "4a", 0.0712, 0.2806, 0.5665], ["O", "4a", 0.076, 0.724, 0.3572], ["O", "4a", 0.1248, 0.3255, 0.1645], ["O", "4a", 0.1782, 0.2139, 0.7633], ["O", "4a", 0.1743, 0.7193, 0.9723]], "relaxed_in": "r²SCAN", "starting_structure": "a measured one from the Crystallography Open Database"}, "values": {"conductivity_W_per_m_K": null}, "ground_state": {"method": "r²SCAN", "program": "dft", "energy_above_hull_meV_per_atom": 33, "magnetic_order": "antiferromagnetic"}, "notes_on_the_results": {"notes": ["The conductivity isn't settled, since the mesh of phonons is too coarse for it.", "The solution itself came to 4.31 W/(m K), as a mean over directions. That and the figures below may be far off, and count as no values. The force constants were fitted to the forces in 70 randomly displaced supercells, with Born charges found by perturbation theory with PBEsol+U, on the crystal as relaxed in that, with a U of 7 eV on Cu.", "By direction, the solution came to 3.14 W/(m K) along a, 5.77 along b and 4.03 along c.", "The heat capacity is 3.13 MJ/(m³ K). In displacements as large as classical thermal motion's, the cubic forces are 25% of the harmonic ones. The strongest bonds set that figure, which says little of a loosely held atom. Over all the modes, most of which carry little heat, the phonons' widths are on average 3.4% of their frequencies. Four-phonon collisions make 7% of the scattering of those that carry the heat.", "Half of the heat is carried by phonons below 46 cm⁻¹, and nine tenths below 123, in a spectrum that reaches 640 and whose widest gap runs from 258 to 291. Half is carried by free paths of over 50 nm, in modes that hold 0.44% of the heat capacity. Half is carried by phonons that are faster than 2.3 km/s, and half by those that live longer than 16 ps. These medians follow whichever modes still carry the heat, so more scattering can raise them.", "By frequency, in steps of 20 cm⁻¹ from zero, the shares of the heat are 8, 35, 24, 10, 8, 4, 3, 2 and 1%, with 5% above 180. By branch, counted from the lowest at each wavevector, the first 6 carry 24, 25, 10, 6, 5 and 2%, and the other 102 together 27%.", "These are the 8 modes with the largest shares of the heat on this mesh of 117 wavevectors, each with its number of equivalent wavevectors, its frequency, speed and lifetime, and their joint share: branch 2 at q = (0, 1/13, 0), ×2, 20 cm⁻¹, 2.5 km/s, 160 ps, 6.0%; branch 3 at q = (0, 1/13, 0), ×2, 38 cm⁻¹, 4.9 km/s, 41 ps, 5.7%; branch 1 at q = (0, 0, 1/3), ×2, 23 cm⁻¹, 2.4 km/s, 97 ps, 4.8%; branch 2 at q = (1/3, 1/13, 1/3), ×8, 43 cm⁻¹, 2.8 km/s, 23 ps, 4.5%; branch 5 at q = (0, 1/13, 1/3), ×4, 59 cm⁻¹, 3.9 km/s, 16 ps, 3.2%; branch 1 at q = (1/3, 1/13, 0), ×4, 36 cm⁻¹, 2.7 km/s, 27 ps, 3.0%; branch 4 at q = (0, 0, 1/3), ×2, 48 cm⁻¹, 4.7 km/s, 14 ps, 2.6%; branch 2 at q = (0, 0, 1/3), ×2, 27 cm⁻¹, 3.0 km/s, 36 ps, 2.6%. The modes nearest Γ also stand for the longer waves that the mesh misses, so their shares, and those of the lowest frequencies, depend on the mesh.", "It would be 7% higher without four-phonon scattering, the same with one isotope of each element, and the same by relaxation times. Tunnelling between modes gives 13% of it, or 0.57 W/(m K), which is left out of the shares of the heat above. Our own correction for the longest sound waves, which phono3py's mesh samples poorly, gives 16% of the conductivity. In grains of 100 nm, whose walls scatter every phonon, it is 2.93 W/(m K), or 68% as much. That includes 0.57 W/(m K) of tunnelling, which was calculated again with the walls' scattering added to the modes' widths. Of the heat in those grains, tunnelling aside, half is carried below 59 cm⁻¹ and nine tenths below 147, and the lowest three branches carry 45%. With tunnelling, the conductivity within such a grain is 2.32 W/(m K) along a, 3.80 along b and 2.67 along c. Tunnelling isn't calculated again for the mean values without four-phonon scattering and with one isotope of each element, but is held at 0.57 W/(m K).", "By the fitted force constants, the lowest optical mode at Γ is 56 cm⁻¹, moving the atoms mostly along b, with 84% of its kinetic energy on Lu (70% on Lu2 and 15% on Lu1); and the lowest mode of the waves that double the cell, at q = (1/2, 0, 0), is 33 cm⁻¹, moving the atoms mostly along b, with 68% of its kinetic energy on Lu (34% on Lu1 and 33% on Lu2), 19% on Cu and 14% on O. Under 40 cm⁻¹ the fit can be off by tens of cm⁻¹, and can hide a weak instability. A mode can be low because its atoms are heavy, so these shares needn't show which atom is held most loosely.", "A separate calculation of its harmonic spectrum, by frozen waves, found no imaginary mode at its own wavevectors.", "The remaining notes are on the crystal's structure and ground state.", "Without a U, the gap in r²SCAN of a compound with moments on an open d shell can be several times too narrow."]}, "run_times": {"this_property": ["Drawing of randomly displaced supercells: 3 s on 4 vCPUs (Intel Xeon).", "r²SCAN single point, 74 runs (spin-polarised): from 84 s (108 atoms, 2×2×2 k-mesh) to 8.0 min (180 atoms, 12 k-points) on 16 vCPUs (AMD EPYC), summing to 3.7 h.", "PBEsol+U single point, 2 runs (36 atoms, 24 k-points, spin-polarised): 64 to 89 s each on 4 vCPUs (AMD EPYC).", "PBEsol+U single point (36 atoms, 108 k-points, spin-polarised): 86 s on 16 vCPUs (AMD EPYC).", "PBEsol+U search for the lowest filling of the orbitals (36 atoms, 6 k-points, spin-polarised, light settings): 74 s on 4 vCPUs (AMD EPYC).", "PBEsol+U relaxation (36 atoms, 24 k-points, spin-polarised, 6 steps): 56 s on 16 vCPUs (AMD EPYC).", "PBEsol+U single point with band energies, 3 runs (36 atoms, 108 k-points, spin-polarised): from 99 s (bands at 31 k-points) to 3.3 min (bands at 58 k-points) on 16 vCPUs (AMD EPYC), summing to 6.8 min.", "PBEsol+U DFPT permittivity and Born charges with their ground state (36 atoms, 40 k-points, 160-point k-mesh for the field's response in a reduced basis, spin-polarised): 22 min on 32 vCPUs (AMD EPYC).", "phono3py and FourPhonon, phonon Boltzmann transport with three-phonon scattering and randomly sampled four-phonon processes, after a fit of force constants to given forces (36 atoms, 117 three-phonon q-points): 13 min on 16 vCPUs (Intel Xeon).", "Together these used 77 vCPU-hours."]}}